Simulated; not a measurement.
{"formula": "Ca4Bi2S", "space_group": "I4_1/acd", "property": "Bader charges", "method": {"name": "r²SCAN+rVV10, with Bader's analysis of the density", "program": "our DFT code", "known_error": "In our tests on over 100 crystals, our DFT code's and VASP's mean charges of an element differed by 0.01 e in the median, and by about 0.3 e at most, in perchlorates, where our DFT code's match a calculation with all the electrons."}, "notes": ["Sites are numbered by element in the order of the structure's list, and are given only where an element's atoms differ by 0.05 e or more.", "A Bader charge is not an oxidation state: in a salt it's usually smaller, and in an alloy it also counts how the atoms share the space.", "Our own script averages the atoms' charges, and gives any maximum of the density on a bond between two like atoms of a non-metal or metalloid to those atoms.", "The values leave out spin–orbit coupling.", "The remaining notes are on the crystal's structure and ground state.", "Without spin–orbit coupling, the gap in r²SCAN+rVV10 of a compound of Pb, Bi or Po can be far wider than the real one, as it is in PbTe and Bi₂Te₃.", "With spin–orbit coupling a gap in r²SCAN+rVV10 is usually too narrow, so it needn't be nearer the real one than the gap without."], "caution": "The crystal's structure or ground state is in some doubt; see the notes after the results.", "structure": {"origin_choice": 2, "cell": {"a": 7.277, "c": 33.35}, "sites": [["Ca", "16d", 0, 0.25, 0.2884], ["Ca", "16f", 0.2235, 0.4735, 0.125], ["Bi", "16d", 0, 0.25, 0.056], ["S", "8a", 0, 0.25, 0.375]], "relaxed_in": "r²SCAN+rVV10", "starting_structure": "a calculated one from the Alexandria database"}, "values": {"mean_charges_e": {"Ca": 1.42, "Bi": -2.04, "S": -1.6}, "charges_of_unlike_sites_e": {"Ca1": 1.45, "Ca2": 1.39}, "mean_basin_volumes_Å3": {"Ca": 15.9, "Bi": 63.9, "S": 29.3}}, "ground_state": {"method": "r²SCAN+rVV10", "program": "our DFT code", "energy_above_hull_meV_per_atom": 64, "magnetic_order": "none"}, "notes_on_the_results": {"notes": ["The remaining notes are on the crystal's structure and ground state.", "The ground state's band edges weren't searched for again with spin–orbit coupling, so its gap with that may be too wide."]}, "run_times": {"this_property": ["Our DFT code, r²SCAN+rVV10 single point with Bader charges (28 atoms, 75 k-points): 31 s on 16 vCPUs (Intel Xeon)."]}}